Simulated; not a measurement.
{"formula": "Ca2Y2Pt3", "space_group": "R-3m", "property": "plasma frequency and Fermi velocity", "method": {"name": "r²SCAN", "program": "The DFT code and BoltzTraP2 26.3.1", "known_error": "In our tests on 28 metals, its plasma frequencies missed the measured ones by 13% in the median and were mostly too high, most of all in the magnets Fe and FeSn, at 1.7 and 2.6 times the measured."}, "notes": ["BoltzTraP2 interpolated the bands from 144 irreducible k-points. The sums over the Fermi surface are at 300 K, without spin–orbit coupling. The plasma frequency is Drude's, unscreened. All electrons are taken to have one mean free path λ, which isn't calculated. Correlations that make electrons heavier are left out."], "values": {"plasma_frequency_eV": 3.59, "rms_fermi_velocity_1e5_m_per_s": 4.23, "resistivity_times_mean_free_path_1e-16_ohm_m2": 17.3, "lowest_plasma_frequency_eV": 3.06, "highest_plasma_frequency_eV": 3.82, "resistivity_times_mean_free_path_along_best_axis_1e-16_ohm_m2": 15.7, "resistivity_times_mean_free_path_along_worst_axis_1e-16_ohm_m2": 21.8}, "structure": {"cell": {"a": 4.862, "c": 24.273}, "sites": [["Ca", "6c", 0, 0, 0.1268], ["Y", "6c", 0, 0, 0.3765], ["Pt", "3a", 0, 0, 0], ["Pt", "6c", 0, 0, 0.2555]], "relaxed_in": "r²SCAN", "starting_structure": "a calculated one from the Alexandria database"}, "ground_state": {"method": "r²SCAN", "program": "dft", "energy_above_hull_meV_per_atom": 50, "magnetic_order": "none"}, "notes_on_the_results": {"notes": ["The plasma frequency is 3.82 eV in the ab plane and 3.06 along c, with a root mean square of 3.59. On their own k-mesh, these sums have 0.65 states per eV and atom at the Fermi level.", "The resistivity times λ is 15.7 × 10⁻¹⁶ Ω m² in the ab plane and 21.8 along c, with a harmonic mean of 17.3."]}, "run_times": {"this_property": ["r²SCAN single point with band energies, 2 runs (7 atoms, 256 k-points): 14 s (bands at 58 k-points) and 17 s (bands at 144 k-points) on 4 vCPUs (AMD EPYC).", "r²SCAN single point with band energies (7 atoms, 256 k-points, bands at 320 k-points): 7 s on 16 vCPUs (AMD EPYC).", "BoltzTraP2, band interpolation and Boltzmann transport, 2 runs (7 atoms, 4 bands): 3 s (58 irreducible k-points) and 3 s (144 irreducible k-points) on 4 vCPUs (AMD EPYC).", "Together these used 4.3 vCPU-minutes."]}}